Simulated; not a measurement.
{"formula": "CsBePaSe4", "space_group": "P2_1/m", "property": "orbital make-up of the electronic states", "method": {"name": "r²SCAN+rVV10, with Löwdin's projections of the states", "program": "our DFT code", "known_error": "In our tests on 61 crystals, our DFT code and VASP agreed within 0.05 eV on a centre and 1 point on a share nine times in ten, but another choice of orbitals often changes a share by 10 to 60% of itself, and typically moves a centre by 0.1 eV, or by 0.3 for an early metal's d and 0.7 for a metal's p."}, "notes": ["Our DFT code projects the states on free atoms' orbitals, made orthogonal by Löwdin's method, and our own script averages over energy, so counts and shares are approximate.", "A shell's centre is the mean energy of the middle 80% of its filled states, over all its element's atoms, and its marks are the means around their 10% and 90% points. Its count includes its share of the bonds, so a formally empty shell has one too.", "Energies are from the valence-band top, and states are counted down to −12 eV, or −17 for Cs 5p, Pa 6d and Se 4p. A shell may have gaps between its marks, so its centre is a mean and needn't be a level. Weight in a distant band can pull a mark far out, and the centre too.", "In reality the 5f states of Pa are much changed by spin–orbit coupling and by correlation, which are left out, so their figures are only a rough guide.", "The shares of the highest filled and the lowest empty state are means over any states that are degenerate with them. Those within 0.3 eV can differ, since a flatter band nearby can outweigh that state.", "The rest of the states lies in shells that aren't named, such as most elements' outer s, or in no orbital, as between the atoms. Most metals' empty p shells aren't projected on, so their neighbours' counts and shares take in part of that weight.", "The empty d shell of Cs isn't projected on, so the other atoms' shares take in part of that weight.", "The d shell of Pa is wide enough to take in part of the neighbours' states, so its weight in the filled states can be too high.", "These states are calculated without spin–orbit coupling, which would split Cs 5p and Se 4p.", "The remaining notes are on the crystal's structure and ground state.", "Few compounds of Pa have been made, so a missing competing phase is likelier than usual.", "With spin–orbit coupling a gap in r²SCAN+rVV10 is usually too narrow, so it needn't be nearer the real one than the gap without."], "caution": "The crystal's structure or ground state is in some doubt; see the notes after the results.", "values": {"filled_shells": {"Cs 5p": {"electrons_per_atom": 6.0, "centre_eV": -8.35, "lower_mark_eV": -8.5, "upper_mark_eV": -8.1}, "Pa 6d": {"electrons_per_atom": 2.7, "centre_eV": null, "lower_mark_eV": null, "upper_mark_eV": -1.6}, "Pa 5f": {"electrons_per_atom": 1.6, "centre_eV": -1.59, "lower_mark_eV": -3.1, "upper_mark_eV": -0.7}, "Se 4p": {"electrons_per_atom": 4.4, "centre_eV": -2.37, "lower_mark_eV": -4.3, "upper_mark_eV": -1.0}}, "shares_within_0.3_eV_of_the_valence_band_top_percent": {"Se 4p": 81, "Pa 5f": 11, "Pa 6d": 5, "the rest": 3}, "shares_within_0.3_eV_of_the_conduction_band_bottom_percent": {"Pa 5f": 93, "Se 4p": 3, "Pa 6d": 2, "the rest": 2}, "shares_of_the_highest_filled_state_percent": {"Se 4p": 89, "Pa 6d": 7, "Pa 5f": 2, "the rest": 2}, "shares_of_the_lowest_empty_state_percent": {"Pa 5f": 97, "Pa 6d": 1, "Se 4p": 1, "the rest": 1}}, "structure": {"cell": {"a": 6.339, "b": 6.75, "c": 9.508, "beta": 107.83}, "sites": [["Cs", "2e", 0.1981, 0.25, 0.4484], ["Be", "2e", 0.1275, 0.25, 0.8417], ["Pa", "2e", 0.683, 0.25, 0.9458], ["Se", "2e", 0.1337, 0.25, 0.0747], ["Se", "2e", 0.7878, 0.25, 0.6871], ["Se", "4f", 0.3283, 0.5071, 0.8047]], "relaxed_in": "r²SCAN+rVV10", "starting_structure": "a calculated one from the Alexandria database"}, "ground_state": {"method": "r²SCAN+rVV10", "program": "our DFT code", "energy_above_hull_meV_per_atom": 36, "magnetic_order": "none"}, "notes_on_the_results": {"notes": ["Part of Pa 6d lies far down, among the s bands, which pull its lower mark down to −12.5 eV, and can pull its centre too, which comes out at −4.31 eV, so neither is given as a value.", "The highest energy at which Cs 5p holds most of the states is −8.15 eV, and the next band begins 2.85 eV above that.", "The remaining notes are on the crystal's structure and ground state.", "At its size, the gap in r²SCAN+rVV10 is typically 20 to 40% too narrow, by our tests, and can be under half the real one."]}, "run_times": {"this_property": ["Our DFT code, r²SCAN+rVV10 single point with density of states (14 atoms, 100 k-points, 432-point k-mesh for the density of states): 1.8 min on 16 vCPUs (Intel Xeon)."]}}